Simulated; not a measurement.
{"formula": "BeSO4", "space_group": "I-4", "property": "Seebeck coefficient against doping and temperature", "of": {"carriers": "holes"}, "method": {"name": "Boltzmann equation at a constant relaxation time, on r²SCAN's bands with spin–orbit coupling", "program": "The DFT code and BoltzTraP2 26.3.1", "known_error": "In our only tests with gaps over 1 eV in r²SCAN, on three oxides and TiCoSb, whose gaps reach 2.2 eV, it fell short of all 14 measured coefficients, typically by a third."}, "notes": ["BoltzTraP2 interpolated the bands from 131 k-points that symmetry leaves distinct, and misses further points near the edges by about 1 meV.", "Each mass is that of one parabolic band with as many holes and the same conductivity or Seebeck coefficient.", "The values without an axis are for grains of all orientations side by side.", "While one sign of carrier conducts, the coefficient depends on how the relaxation time changes with energy, and not on its length. The second set of values has scattering in proportion to the density of states, which in doped crystals missed measurements by more, nearly always falling short, and sometimes had the wrong sign.", "Doping only moves the Fermi level in the static crystal's bands, which is crude at 10²¹ per cm³. Phonon drag and polarons are left out, and whether the crystal can be so doped or so heated isn't calculated.", "The remaining notes are on the crystal's structure and ground state.", "The gap in r²SCAN is typically 20 to 30% too narrow, by our tests."], "caution": "Some of these results are doubtful; see the notes after them.", "values": {"net_doping_per_cm3": [1e+18, 1e+19, 1e+20, 1e+21], "seebeck_coefficient_microvolt_per_K": {"300 K": [854, 655, 457, 261], "600 K": [914, 716, 517, 319], "900 K": [946, 748, 549, 351]}, "seebeck_coefficient_with_scattering_by_density_of_states_microvolt_per_K": {"300 K": [791, 592, 395, 202], "600 K": [901, 703, 505, 310], "900 K": [975, 777, 579, 383]}, "seebeck_coefficient_by_axis_microvolt_per_K": {"a": {"300 K": [864, 666, 467, 271], "600 K": [926, 727, 529, 331], "900 K": [958, 760, 562, 364]}, "c": {"300 K": [835, 636, 438, 242], "600 K": [886, 688, 490, 290], "900 K": [909, 711, 512, 313]}}, "conductivity_over_relaxation_time_1e18_per_ohm_m_s": {"300 K": [0.003, 0.03, 0.3, 2.9], "600 K": [0.0017, 0.017, 0.17, 1.7], "900 K": [0.0013, 0.013, 0.13, 1.3]}, "conductivity_over_relaxation_time_by_axis_1e18_per_ohm_m_s": {"a": {"300 K": [0.0029, 0.029, 0.29, 2.8], "600 K": [0.0018, 0.018, 0.18, 1.8], "900 K": [0.0014, 0.014, 0.14, 1.4]}, "c": {"300 K": [0.0032, 0.032, 0.32, 2.9], "600 K": [0.0015, 0.015, 0.15, 1.5], "900 K": [0.00098, 0.0098, 0.098, 0.95]}}, "fermi_level_below_the_valence_band_top_eV": {"300 K": [-0.2, -0.14, -0.08, -0.02], "600 K": [-0.46, -0.34, -0.23, -0.1], "900 K": [-0.74, -0.56, -0.38, -0.2]}, "conductivity_mass_in_electron_masses": {"300 K": [9.3, 9.3, 9.4, 9.9], "600 K": [16, 16, 16, 17], "900 K": [22, 22, 22, 22]}, "seebeck_mass_in_electron_masses": {"300 K": [16, 16, 16, 16], "600 K": [13, 13, 13, 13], "900 K": [11, 11, 11, 11]}, "highest_power_factor_over_relaxation_time_1e10_W_per_m_K2_s": {"300 K": 19, "600 K": 17, "900 K": 16}, "doping_at_that_power_factor_per_cm3": {"300 K": 1e+21, "600 K": 1e+21, "900 K": 1e+21}, "seebeck_coefficient_at_that_power_factor_microvolt_per_K": {"300 K": 261, "600 K": 319, "900 K": 351}, "gap_of_these_bands_eV": 7.89}, "structure": {"cell": {"a": 4.494, "c": 6.913}, "sites": [["Be", "2a", 0, 0, 0], ["S", "2c", 0, 0.5, 0.25], ["O", "8g", 0.1371, 0.2665, 0.13]], "relaxed_in": "r²SCAN", "starting_structure": "a measured one from the Crystallography Open Database"}, "ground_state": {"method": "r²SCAN", "program": "dft", "energy_above_hull_meV_per_atom": 0, "magnetic_order": "none"}, "notes_on_the_results": {"notes": ["The holes are so heavy that they may hop rather than move in bands, which the calculation assumes.", "The bands have a gap of 7.89 eV, against a gap of 7.89 eV without spin–orbit coupling.", "Within 0.3 eV of their top, the valence bands have maxima at the zone-boundary point k = (0.5, 0, 0.5) (4 valleys), at a point near k = (0.45, 0.36, 0) (4 valleys, 0.02 eV lower), at the zone-boundary point k = (0, 0, 1) (one valley, shared by 2 bands, 0.04 eV lower), at the zone-boundary point k = (0.5, 0.5, 0) (2 valleys, 0.13 eV lower) and further off at other points. Here k is in the reciprocal axes of the conventional cell. Valleys with a barrier of under 15 meV between them count as one.", "The highest power factor is sought among the dopings of 10¹⁷ to 10²¹ per cm³ that give the coefficient the carriers' own sign, and leave the Fermi level within 0.5 eV of the gap. At 300, 600 and 900 K it is still rising at one of those limits."]}, "run_times": {"this_property": ["r²SCAN+SOC single point with band energies, 2 runs (6 atoms, 5×5×5 k-mesh): 6 s (bands at 87 k-points) and 7 s (bands at 69 k-points) on 16 vCPUs (Intel Xeon).", "r²SCAN+SOC single point with band energies (6 atoms, 5×5×5 k-mesh, bands at 15 k-points): 10 s on 4 vCPUs (Intel Xeon).", "BoltzTraP2, band interpolation and Boltzmann transport (6 atoms, 8 bands, 131 irreducible k-points): 12 s on 4 vCPUs (AMD EPYC).", "BoltzTraP2, band interpolation and search for valleys (6 atoms, 8 bands, 131 irreducible k-points): 7 s on 4 vCPUs (AMD EPYC).", "Together these used 5.4 vCPU-minutes."]}}